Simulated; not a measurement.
{"formula": "CaAgScS3", "space_group": "P2_1/m", "property": "spin–orbit splittings at the band edges", "method": {"name": "r²SCAN with spin–orbit coupling", "program": "dft", "known_error": "In our tests on 11 semiconductors with no atom heavier than tellurium, r²SCAN's split-off energies were typically 5% under the measured ones (in Carrier and Wei, arXiv:cond-mat/0403409), while its gaps are usually too narrow, and its spin splittings have had only one test against measurement (Sakano et al., arXiv:1205.3005)."}, "notes": ["The bands, and so the gap, were made self-consistent with spin–orbit coupling, with no atom moved.", "The crystal has an inversion, which with time reversal keeps every level twofold, so no band's spins are split.", "Coordinates of k are in the reciprocal axes of the conventional cell.", "The remaining notes are on the crystal's structure and ground state.", "r²SCAN puts Cu's and Ag's filled d levels too high, so such a compound's gap is typically 0.6 to 1.1 eV too narrow, and can close."], "structure": {"cell": {"a": 7.275, "b": 3.821, "c": 9.247, "beta": 106.5}, "sites": [["Ag", "2e", 0.112, 0.25, 0.0909], ["Ca", "2e", 0.26, 0.25, 0.7899], ["Sc", "2e", 0.6886, 0.25, 0.6536], ["S", "2e", 0.0659, 0.25, 0.3445], ["S", "2e", 0.567, 0.25, 0.3654], ["S", "2e", 0.6905, 0.25, 0.9583]], "relaxed_in": "r²SCAN", "starting_structure": "a calculated one from the Open Quantum Materials Database"}, "values": {"r²SCAN_gap_without_the_coupling_eV": 0.93, "r²SCAN_gap_with_the_coupling_eV": 0.92, "valence_top_at": "Γ", "conduction_bottom_at": "zone-boundary point k = (0, 0, 0.5)", "valence_spin_splitting_meV": 0, "valence_spin_splitting_coefficient_α_eV_Å": 0, "conduction_spin_splitting_meV": 0, "conduction_spin_splitting_coefficient_α_eV_Å": 0}, "ground_state": {"method": "r²SCAN", "program": "dft", "energy_above_hull_meV_per_atom": 80, "magnetic_order": "none"}, "notes_on_the_results": {"notes": ["Without the coupling, neither edge is a threefold level that lies clear of the other bands, so no split-off energy is given."]}, "run_times": {"this_property": ["r²SCAN+SOC single point with band energies (12 atoms, 60 k-points, with a search for the band edges over many further k-points): 14 s on 16 vCPUs (AMD EPYC)."]}}